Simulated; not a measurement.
{"formula": "Sn2O(CN2)", "space_group": "Pccn", "property": "relaxed structure and formation energy", "method": {"name": "r²SCAN", "program": "dft", "known_error": "On compounds other than oxides and halides in our tests, it missed measured formation enthalpies by 0.06 eV per atom and volumes by 1.6% on average. Its competing phases and elements may have used any of our builds. Put on one zero, their energies agreed within 0.13 meV per atom in nine of ten, but about one magnetic run in fifty ended in another state."}, "notes": ["A learned potential took the relaxation's first steps, and DFT finished it. No distortion of lower symmetry was looked for, except any that an order of spins or orbitals brings, so the crystal may be unstable against one.", "The values with spin–orbit coupling rest on a further run, with no atom moved. All the others leave it out.", "The hull is built from a list of measured and predicted phases of these elements, in the same method. Most of those were relaxed by a learned potential and then loosely by DFT, which in a few left the potential's cell as it was.", "Our list of phases has no other structure of this formula, so none was compared.", "The gap in r²SCAN is typically 20 to 30% too narrow, by our tests."], "structure": {"cell": {"a": 5.46, "b": 13.506, "c": 5.561}, "sites": [["Sn", "8e", 0.0476, 0.1505, 0.4651], ["C", "4a", 0, 0, 0], ["O", "4c", 0.25, 0.25, 0.2504], ["N", "8e", 0.1231, 0.0665, 0.0874]], "relaxed_in": "r²SCAN", "before_relaxation": {"source": "a calculated one from the Materials Cloud three-dimensional crystals database, as copied in the data set Massive Atomic Diversity", "space_group": "Pccn", "cell": {"a": 5.192, "b": 13.534, "c": 5.519}, "sites": [["Sn", "8e", 0.0329, 0.1514, 0.4662], ["C", "4a", 0, 0, 0], ["O", "4c", 0.25, 0.25, 0.2483], ["N", "8e", 0.1292, 0.0644, 0.0991]]}}, "values": {"formation_energy_eV_per_atom": -0.395, "energy_above_hull_meV_per_atom": 78, "cohesive_energy_eV_per_atom": 4.82, "band_gap_eV": 1.58, "gap_is_direct": false, "least_direct_gap_eV": 1.93, "density_g_per_cm3": 4.75, "volume_Å3_per_atom": 17.09, "magnetic_order": "none", "formation_energy_with_spin_orbit_eV_per_atom": -0.386, "band_gap_with_spin_orbit_eV": 1.57, "least_direct_gap_with_spin_orbit_eV": 1.92, "dimensions_of_bonding": 3, "is_polar": false, "nearest_neighbours_Å": {"C–N": 1.22, "Sn–O": 2.11}, "neighbours": {"Sn": "2 O at 2.11 and 2.35 Å and 2 N at 2.23 and 2.42 Å [SnO₂N₂, all to one side, with angles of 73 to 140°]", "C": "2 N at 1.22 Å (180° apart)", "O": "4 Sn (2 at 2.11 and 2 at 2.35 Å)", "N": "1 C at 1.22 Å and 2 Sn at 2.23 and 2.42 Å"}, "shortest_distances_of_other_pairs_Å": {"Sn–Sn": 3.48}, "lowest_mixture_of_other_formulas": [{"formula": "N2", "space_group": "Pa-3", "share_of_atoms": 0.333, "formation_energy_eV_per_atom": -0.016, "structure_is_from": "the Materials Project"}, {"formula": "SnO2", "space_group": "P4_2/mnm", "share_of_atoms": 0.25, "formation_energy_eV_per_atom": -1.869, "structure_is_from": "the Materials Project"}, {"formula": "Sn", "share_of_atoms": 0.25}, {"formula": "C", "share_of_atoms": 0.167}], "energy_above_that_mixture_meV_per_atom": 78}, "notes_on_the_results": {"notes": ["Through its 2 O and 2 N, Sn shares edges with 3 Sn, and corners with 2 Sn (Sn–O–Sn 120°). That count leaves out C.", "The formation energy is relative to grey Sn, graphite, O₂ molecules and N₂ molecules.", "No moments survive from a start with parallel spins.", "The band gap is indirect, from Γ to a point near k = (0, 0, 0.4). The least direct gap lies at a point near k = (0, 0, 0.22). Here k is in the reciprocal axes of the conventional cell."]}, "run_times": {"relaxation_and_ground_state": ["The learned potential PET-MAD, first guess at the structure, which DFT may not use (24 atoms): 11 s on 4 vCPUs (AMD EPYC).", "r²SCAN single point, 2 runs (24 atoms): 8 s (18 k-points) and 16 s (24 k-points, spin-polarised) on 4 vCPUs (AMD EPYC).", "r²SCAN single point (24 atoms, 100 k-points): 11 s on 16 vCPUs (AMD EPYC).", "r²SCAN relaxation (24 atoms, 24 k-points, 7 steps): 12 s on 16 vCPUs (AMD EPYC).", "r²SCAN single point with band energies, 2 runs (24 atoms, 24 k-points): 8 s (bands at 39 k-points) and 8 s (bands at 22 k-points) on 16 vCPUs (AMD EPYC).", "r²SCAN+SOC single point with band energies (24 atoms, 18 k-points, bands at 14 k-points): 19 s on 16 vCPUs (AMD EPYC).", "Together these used 18 vCPU-minutes."]}}